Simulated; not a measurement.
{"formula": "Si", "space_group": "Pm-3n", "property": "electronic permittivity and Born charges", "method": {"name": "HSE06 perturbation theory, with the ions held, on the structure from r²SCAN", "program": "dft", "known_error": "In our tests of HSE06 on 19 crystals without moments, the electronic permittivity was typically 2% from the measured one, and at worst 35% too low."}, "notes": ["The indices and the reflectance, at normal incidence, hold well below the gap and above the vibrations, and the polarisability is by Clausius and Mossotti's relation.", "Tensors have x along a and y in the plane of a and b, and a Born tensor is that of the atom at its site's listed position, with a row for each direction of the field. An element's sites are numbered in the structure's order.", "The structure's stability wasn't tested in HSE06.", "The remaining notes are on the crystal's structure and ground state.", "The gap in r²SCAN is typically 20 to 30% too narrow, by our tests."], "caution": "Some of these results are doubtful; see the notes after them.", "structure": {"cell": {"a": 10.188}, "sites": [["Si", "6c", 0.25, 0, 0.5], ["Si", "16i", 0.1837, 0.1837, 0.1837], ["Si", "24k", 0, 0.3079, 0.1172]], "relaxed_in": "r²SCAN", "starting_structure": "a calculated one from the Alexandria database"}, "values": {"electronic_permittivity": 9.04, "refractive_index": 3.01, "principal_refractive_indices": [3.007, 3.007, 3.007], "birefringence": 0.0, "reflectance_below_the_gap": 0.251, "electronic_polarisability_Å3_per_formula_unit": 4.0, "electronic_permittivity_tensor": [[9.04, 0, 0], [0, 9.04, 0], [0, 0, 9.04]], "born_charges_e": [{"site": "Si1", "mean": 0.17, "tensor": [[-0.11, 0, 0], [0, 0.31, 0], [0, 0, 0.31]]}, {"site": "Si2", "mean": -0.05, "tensor": [[-0.05, -0.03, 0.04], [0.04, -0.05, -0.03], [-0.03, 0.04, -0.05]]}, {"site": "Si3", "mean": -0.01, "tensor": [[-0.07, 0, 0], [0, -0.08, 0.15], [0, 0.11, 0.11]]}]}, "measured": ["Measured on Si (Fd-3m): electronic permittivity 11.7 (from n squared).", "Measured on Si (Fd-3m): electronic permittivity 11.9 (optical frequency).", "Measured on Si (diamond, Fd-3m): refractive index 3.4 (300 K).", "Measured on Si (diamond, Fd-3m): refractive index 3.44 (at 2500 nm)."], "ground_state": {"method": "r²SCAN", "program": "dft", "energy_above_hull_meV_per_atom": 93, "magnetic_order": "none"}, "notes_on_the_results": {"notes": ["Where the gap without exact exchange is narrow or closed, as it is here, HSE06's electronic permittivity can be far off.", "The remaining notes are on the crystal's structure and ground state.", "Another structure of this formula, a measured one (COD 4104917) in space group Fd-3m, lies 93 meV per atom below the crystal."]}, "run_times": {"this_property": ["HSE06 single point (46 atoms, 3×3×3 k-mesh): 61 s on 16 vCPUs (Intel Xeon).", "HSE06 DFPT permittivity and Born charges with their ground state (46 atoms, 3×3×3 k-mesh, further k-points of its own for the field's response): 2.3 min on 32 vCPUs (AMD EPYC).", "Together these used 90 vCPU-minutes."]}}